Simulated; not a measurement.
{"formula": "CaYPdCu", "space_group": "Amm2", "property": "electric field gradients and quadrupole couplings", "method": {"name": "r²SCAN", "program": "our DFT code", "known_error": "In our tests on 74 crystals, 83 quadrupole couplings of various elements lay typically 10% from the measured ones, and within 25% four times in five, though small ones can be far off."}, "notes": ["The gradients are for atoms at rest. Vzz is the tensor's principal value of largest size. A coupling is the size of eQVzz/h, for the isotope's tabulated quadrupole moment Q (Stone, IAEA, INDC(NDS)-0833, 2021).", "The gradient at Pd is what is left of large parts that cancel. In our repeats of gradients over 0.3 × 10²¹ V/m² that passed our other checks, our DFT code's and VASP's sizes differed by over a quarter at 3 of 36 sites of Pd and 12 of 55 of Pt."], "caution": "Some of these results are doubtful; see the notes after them.", "values": {"sites": {"Ca": {"Vzz_1e21_V_per_m2": 0.59, "asymmetry": 0.58, "isotope": "43Ca", "quadrupole_coupling_size_MHz": 0.578, "highest_NQR_line_MHz": 0.12}, "Y": {"Vzz_1e21_V_per_m2": -4.35, "asymmetry": 0.91}, "Pd": {"Vzz_1e21_V_per_m2": 7.4, "asymmetry": 0.45, "isotope": "105Pd", "quadrupole_coupling_size_MHz": 118, "highest_NQR_line_MHz": 34.2}, "Cu": {"Vzz_1e21_V_per_m2": 3.19, "asymmetry": 0.56, "Vzz_axis": "along b", "isotope": "63Cu", "quadrupole_coupling_size_MHz": 16.9, "highest_NQR_line_MHz": 8.9}}}, "structure": {"cell": {"a": 4.313, "b": 3.898, "c": 10.773}, "sites": [["Ca", "2a", 0, 0, 0], ["Y", "2b", 0.5, 0, 0.2791], ["Pd", "2a", 0, 0, 0.7177], ["Cu", "2b", 0.5, 0, 0.5737]], "relaxed_in": "r²SCAN", "starting_structure": "a calculated one from the Alexandria database"}, "ground_state": {"method": "r²SCAN", "program": "our DFT code", "energy_above_hull_meV_per_atom": 41, "magnetic_order": "none"}, "notes_on_the_results": {"notes": ["By Löwdin's projections, Cu's d orbitals hold 9.75 electrons, and dxy + dx²−y² − (dxz + dyz)/2 − dz² is 0.00, with z along the axis of Vzz. These counts move charge from anions to cations, so they compare only between sites with like neighbours, and to about 0.03 electron. A positive imbalance makes Vzz more positive, but uneven p orbitals, which aren't counted, often outweigh it.", "At Ca, Y and Pd, a coarser mesh of k-points may change the gradient by up to a quarter, or by 0.04 × 10²¹ V/m² where it is small.", "Where the asymmetry is near 1, Vzz's sign and axis say little."]}, "run_times": {"this_property": ["Our DFT code, r²SCAN single point with electric field gradients, 2 runs (4 atoms): 22 s (4,680 k-points) and 51 s (11,172 k-points) on 16 vCPUs (AMD EPYC).", "Our DFT code, r²SCAN single point (4 atoms, 2,352 k-points): 54 s on 4 vCPUs (AMD EPYC).", "Together these used 23 vCPU-minutes."]}}